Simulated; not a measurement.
{"formula": "CaY2Cu2", "space_group": "P4/mbm", "property": "relaxed structure and formation energy", "method": {"name": "r²SCAN", "program": "dft", "known_error": "On alloys and other crystals with few anions or none in our tests, it missed measured formation enthalpies by 0.05 eV per atom and volumes by 1.5% on average. Its competing phases and elements may have used any of our builds. Put on one zero, their energies agreed within 0.13 meV per atom in nine of ten, but about one magnetic run in fifty ended in another state."}, "notes": ["A learned potential took the relaxation's first steps, and DFT finished it. No distortion of lower symmetry was looked for, except any that an order of spins or orbitals brings, so the crystal may be unstable against one.", "The hull is built from a list of measured and predicted phases of these elements, in the same method. Most of those were relaxed by a learned potential and then loosely by DFT, which in a few left the potential's cell as it was.", "In our tests the cohesive energies of 22 transition metals missed by 0.4 eV per atom on average, and a compound carries its elements' errors in proportion.", "The states at the Fermi level are averaged over about 0.1 eV.", "The formation energy is relative to fcc Ca, hcp Y (ferromagnetic in r²SCAN, unlike the real metal; the moments lower that metal by about 40 meV per Y atom) and fcc Cu.", "Our list of phases has no other structure of this formula, so none was compared."], "structure": {"cell": {"a": 7.938, "c": 3.852}, "sites": [["Ca", "2a", 0, 0, 0], ["Y", "4h", 0.1576, 0.6576, 0.5], ["Cu", "4g", 0.3804, 0.8804, 0]], "relaxed_in": "r²SCAN", "before_relaxation": {"source": "a calculated one from the Alexandria database", "space_group": "P4/mbm", "cell": {"a": 8.003, "c": 3.819}, "sites": [["Ca", "2a", 0, 0, 0], ["Y", "4h", 0.1578, 0.6578, 0.5], ["Cu", "4g", 0.378, 0.878, 0]]}}, "values": {"formation_energy_eV_per_atom": -0.092, "energy_above_hull_meV_per_atom": 102, "cohesive_energy_eV_per_atom": 3.71, "band_gap_eV": 0.0, "states_at_fermi_level_per_eV_per_atom": 1.11, "unenhanced_sommerfeld_coefficient_mJ_per_K2_per_mol_of_atoms": 2.61, "density_g_per_cm3": 4.72, "volume_Å3_per_atom": 24.27, "magnetic_order": "none", "dimensions_of_bonding": 3, "is_polar": false, "nearest_neighbours_Å": {"Cu–Cu": 2.68, "Y–Cu": 2.94, "Ca–Cu": 3.17}, "neighbours": {"Ca": "4 Cu at 3.17 Å, 8 Y at 3.56 Å and 2 Ca at 3.85 Å", "Y": "6 Cu (4 at 2.94 and 2 at 3.16 Å), 1 Y at 3.54 Å and 4 Ca at 3.56 Å", "Cu": "1 Cu at 2.68 Å, 6 Y (4 at 2.94 and 2 at 3.16 Å) and 2 Ca at 3.17 Å"}, "lowest_mixture_of_other_formulas": [{"formula": "YCu", "space_group": "Pnma", "share_of_atoms": 0.8, "formation_energy_eV_per_atom": -0.242, "structure_is_from": "the Materials Project"}, {"formula": "Ca", "share_of_atoms": 0.2}], "energy_above_that_mixture_meV_per_atom": 102}, "notes_on_the_results": {"notes": ["The relaxed crystal is itself among the listed phases, one built by analogy with a form of Y₂MgCu₂.", "No lower state came from starting with parallel or opposed spins."]}, "run_times": {"relaxation_and_ground_state": ["The learned potential PET-MAD, first guess at the structure, which DFT may not use (10 atoms): 14 s on 4 vCPUs (AMD EPYC).", "r²SCAN single point, 11 runs (10 atoms): from 21 s (32 k-points, spin-polarised) to 1.9 min (160 k-points, spin-polarised, light settings) on 4 vCPUs (Intel Xeon), summing to 10 min.", "r²SCAN single point, 6 runs (20 atoms, 96 k-points, spin-polarised, light settings): 11 to 53 s each on 16 vCPUs, summing to 3.1 min.", "r²SCAN relaxation (10 atoms, 160 k-points, 5 steps): 6 s on 16 vCPUs (AMD EPYC).", "r²SCAN single point with band energies (10 atoms, 180 k-points, bands at 118 k-points): 26 s on 16 vCPUs (Intel Xeon).", "Together these used 99 vCPU-minutes."]}}